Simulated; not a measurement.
{"formula": "BiBO3", "space_group": "R3m", "property": "relaxed structure and formation energy", "method": {"name": "r²SCAN", "program": "dft", "known_error": "On oxides and halides in our tests, it missed measured formation enthalpies by 0.07 eV per atom and volumes by 1% on average. Its competing phases and elements may have used any of our builds. Put on one zero, their energies agreed within 0.13 meV per atom in nine of ten, but about one magnetic run in fifty ended in another state."}, "notes": ["A learned potential took the relaxation's first steps, and DFT finished it. No distortion of lower symmetry was looked for, except any that an order of spins or orbitals brings, so the crystal may be unstable against one.", "The values with spin–orbit coupling rest on a further run, with no atom moved. All the others leave it out. In our tests on four compounds of Pb, formation energies lay 0.12 eV per atom below measured enthalpies on average without the coupling, and 0.03 below with it.", "The hull is built from a list of measured and predicted phases of these elements, in the same method. Most of those were relaxed by a learned potential and then loosely by DFT, which in a few left the potential's cell as it was.", "Without spin–orbit coupling, which lowers free atoms of Tl, Pb, Bi and Po, the cohesive energy is too high.", "The formation energy is relative to rhombohedral Bi, α-rhombohedral B and O₂ molecules.", "With spin–orbit coupling a gap in r²SCAN is usually too narrow, so it needn't be nearer the real one than the gap without."], "values": {"formation_energy_eV_per_atom": -1.941, "energy_above_hull_meV_per_atom": 44, "cohesive_energy_eV_per_atom": 5.34, "band_gap_eV": 3.48, "gap_is_direct": false, "least_direct_gap_eV": 4.19, "density_g_per_cm3": 7.19, "volume_Å3_per_atom": 12.37, "magnetic_order": "none", "formation_energy_with_spin_orbit_eV_per_atom": -1.841, "band_gap_with_spin_orbit_eV": 3.12, "least_direct_gap_with_spin_orbit_eV": 3.81, "dimensions_of_bonding": 3, "is_polar": true, "nearest_neighbours_Å": {"B–O": 1.37, "Bi–O": 2.18}, "neighbours": {"Bi": "9 O (3 at 2.18 and 6 at 2.85 Å) [BiO₃ trigonal pyramid]", "B": "3 O at 1.37 Å", "O": "1 B at 1.37 Å and 3 Bi (1 at 2.18 and 2 at 2.85 Å)"}, "lowest_mixture_of_other_formulas": [{"formula": "Bi3B5O12", "space_group": "Pnma", "share_of_atoms": 0.571, "formation_energy_eV_per_atom": -2.15, "structure_is_from": "the Materials Project"}, {"formula": "Bi4O3(BO3)2", "space_group": "P2_1/c", "share_of_atoms": 0.429, "formation_energy_eV_per_atom": -1.764, "structure_is_from": "the Materials Project"}], "energy_above_that_mixture_meV_per_atom": 44}, "measured": ["Measured on BiBO3 (P21/c): volume 13.07 Å³/atom (diffraction)."], "structure": {"cell": {"a": 5.162, "c": 8.04}, "sites": [["Bi", "3a", 0, 0, 0], ["B", "3a", 0, 0, 0.4967], ["O", "9b", 0.1532, 0.8468, 0.4836]], "relaxed_in": "r²SCAN", "before_relaxation": {"source": "a calculated one from the Open Quantum Materials Database", "space_group": "R3m", "cell": {"a": 5.109, "c": 7.664}, "sites": [["Bi", "3a", 0, 0, 0], ["B", "3a", 0, 0, 0.474], ["O", "9b", 0.1551, 0.8449, 0.4583]]}}, "notes_on_the_results": {"notes": ["Through its 9 O, Bi shares edges with 6 Bi and 3 B, and corners with 6 Bi and 3 B. Through its 3 O, B shares edges with 3 Bi, and corners with 3 Bi.", "The strongest bonds, judged by their lengths, form layers, but the longer bonds between those, of which the shortest is Bi–O at 2.85 Å, add up to enough for the network to count as three-dimensional. They wouldn't if all were about 0.1 Å longer, so calling it three-dimensional says little about how firmly the layers hold.", "Another structure of this formula, a measured one (COD 7209481) in space group P2_1/c, lies 43 meV per atom below the crystal. That structure has a formation energy of −1.985 eV per atom and 13.1 Å³ per atom, and is listed with 20 atoms in its primitive cell. On its own mesh of k-points, that structure's gap is 3.7 eV in r²SCAN.", "No moments survive from a start with parallel spins.", "The band gap is indirect, from the zone-boundary point k = (0, 0, 1.5) to the zone-boundary point k = (0.5, 0, 0.5). The least direct gap lies at the zone-boundary point k = (0.5, 0, 0.5). Here k is in the reciprocal axes of the conventional cell.", "Without spin–orbit coupling, a wide gap in r²SCAN of an oxide of Bi is typically within about 10% of the measured edge of absorption."]}, "run_times": {"relaxation_and_ground_state": ["The learned potential PET-MAD, first guess at the structure, which DFT may not use (5 atoms): 12 s on 4 vCPUs (Intel Xeon).", "r²SCAN single point, 2 runs (5 atoms): 6 s (108 k-points) and 9 s (175 k-points, spin-polarised) on 4 vCPUs (Intel Xeon).", "r²SCAN relaxation, 2 runs (5 atoms): 11 s (175 k-points, 8 steps) and 15 s (9×9×9 k-mesh, 2 steps) on 4 vCPUs (Intel Xeon).", "r²SCAN single point with band energies, 2 runs (5 atoms, 175 k-points): 9 s (bands at 8 k-points) and 10 s (bands at 118 k-points) on 4 vCPUs (Intel Xeon).", "r²SCAN+SOC single point with band energies, 2 runs (5 atoms, 108 k-points): 12 s (bands at 10 k-points) and 14 s (with a search for the band edges over many further k-points) on 4 vCPUs (Intel Xeon).", "Together these used 6.5 vCPU-minutes."]}}